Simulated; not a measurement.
{"material": "amorphous La₀.₅Ti₀.₅O₁.₀₇N₀.₄₆ on GaN", "family": "amorphous insulators on GaN and silicon carbide", "design": {"channel": "GaN", "host": "La", "guest": "Ti", "share": 0.5, "nitrogen": 0.3}, "what": "one periodic stack of amorphous La₀.₅Ti₀.₅O₁.₀₇N₀.₄₆ and GaN(0001), with two interfaces", "formula": "Ga120La21Ti21H18N141O51", "method": "Quenched from the melt with the learned potential PET-MAD, and partly relaxed in r²SCAN with the channel's inner planes held. The barriers use this stack's line-up, HSE06 edges for the channel, and dielectric-dependent PBE0 edges for the vibrating glass. The channel is two mirrored halves, whose backs are capped with hydrogen and face each other across a gap.", "check_against_measurements": {"summary": "Barriers for holes were compared with 18 photoemission values from three groups, mostly of simple oxides on GaN. A change of insulator within one group's values was 0.63 eV off, against 1.03 eV for predicting no change, but among the metal oxides alone it was hardly better than predicting no change. Barriers for electrons failed the same check (1.6 eV off, no better than no change), and oxynitrides, the interface's own dipole and the other properties are unchecked.", "properties": {"barrier for holes": {"bar": "missed, with an error in a change of 0.63 eV, where 0.5 was allowed and predicting no change gives 1.03", "least_change_taken_as_resolved": "0.65 eV"}}, "failed": {"barrier for electrons": "an error in a change of 1.63 eV, against a bar of 0.50 and 1.60 for predicting no change"}}, "known_limit": "Against 12 measured cases on GaN and SiC, ten of this method's conduction edges were within about 0.8 eV, as often high as low. MgO's was about 3 eV too low, and that of an oxide of Al and Ti 1.5 eV too high. So a change in the barrier for electrons between insulators was no better than predicting none.", "caveats": ["By our own rule, a cell is partly crystallised if its cations' strongest Bragg peak is over half a perfect crystal's. Glassy ones have 0.15 to 0.4 of it, and some lie between.", "The hybrid's gaps of these glasses can miss those of real films by about 2 eV either way. Silica's is 9.9 eV against a measured 8.9 (Afanas'ev and Stesmans, 2000), and MgO's barriers on GaN are 2.3 eV for holes and 0.1 for electrons, against a measured 1.2 and 2.8 (Supardan and colleagues, 2019)."], "against_photoemission": "This very pair wasn't compared. In the check's La₂O₃ on GaN, the barrier for holes is 0.97 eV below one group's measured value. In the check's TiO₂ on GaN, the insulator's conduction edge over the channel's valence edge is 0.53 eV above one group's measured value, and the barrier for holes is 0.34 eV above one group's measured value. Nitrogen moves the valence edge, and this design may miss by another amount.", "quench_ps": 13.8, "partly_crystallised": false, "strongest_bragg_peak_of_the_cations": 0.218, "barriers_ev": {"electrons": 0.848, "holes": -0.186}, "r2scan_gap_at_one_k_point_ev": 1.86, "largest_force_left_ev_angstrom": 0.143, "structure_from_learned_potential": {"lattice_angstrom": [[9.567, 5.524, 0.0], [-9.567, 5.524, 0.0], [0.0, 0.0, 46.784]], "sites_fractional": [["Ga", 0.9989, 0.5072, 0.6016], ["Ga", 0.1663, 0.8415, 0.5993], ["Ga", 0.9983, 0.009, 0.5993], ["Ga", 0.1678, 0.343, 0.6002], ["Ga", 0.3335, 0.6759, 0.5999], ["Ga", 0.3313, 0.1718, 0.5982], ["Ga", 0.5005, 0.5003, 0.6015], ["Ga", 0.6653, 0.8367, 0.5995], ["Ga", 0.4957, 0.0038, 0.5994], ["Ga", 0.6669, 0.3394, 0.5987], ["Ga", 0.8366, 0.673, 0.5972], ["Ga", 0.8348, 0.1744, 0.5994], ["N", 0.1652, 0.6723, 0.5864], ["N", 0.3327, 0.0049, 0.5851], ["N", 0.1641, 0.176, 0.5857], ["N", 0.3354, 0.5075, 0.5879], ["N", 0.4993, 0.8382, 0.5862], ["N", 0.4993, 0.3368, 0.5853], ["N", 0.6653, 0.6691, 0.5865], ["N", 0.8311, 0.0052, 0.5863], ["N", 0.6656, 0.1688, 0.5866], ["N", 0.8355, 0.505, 0.5853], ["N", 0.0014, 0.8441, 0.5853], ["N", 0.0011, 0.3416, 0.5867], ["Ga", 0.1661, 0.6669, 0.5445], ["Ga", 0.3333, 0.0004, 0.5437], ["Ga", 0.1661, 0.1679, 0.544], ["Ga", 0.334, 0.5009, 0.5448], ["Ga", 0.4998, 0.8338, 0.5442], ["Ga", 0.5001, 0.3341, 0.544], ["Ga", 0.6659, 0.6665, 0.5444], ["Ga", 0.8332, 0.0005, 0.5442], ["Ga", 0.6664, 0.1666, 0.5443], ["Ga", 0.8342, 0.5003, 0.5439], ["Ga", 0.0007, 0.8351, 0.5437], ["Ga", 0.0005, 0.3348, 0.5445], ["N", 0.0, 0.5, 0.5305], ["N", 0.1667, 0.8333, 0.5305], ["N", 0.0, 0.0, 0.5305], ["N", 0.1667, 0.3333, 0.5305], ["N", 0.3333, 0.6667, 0.5305], ["N", 0.3333, 0.1667, 0.5305], ["N", 0.5, 0.5, 0.5305], ["N", 0.6667, 0.8333, 0.5305], ["N", 0.5, 0.0, 0.5305], ["N", 0.6667, 0.3333, 0.5305], ["N", 0.8333, 0.6667, 0.5305], ["N", 0.8333, 0.1667, 0.5305], ["Ga", 0.0, 0.5, 0.4887], ["Ga", 0.1667, 0.8333, 0.4887], ["Ga", 0.0, 0.0, 0.4887], ["Ga", 0.1667, 0.3333, 0.4887], ["Ga", 0.3333, 0.6667, 0.4887], ["Ga", 0.3333, 0.1667, 0.4887], ["Ga", 0.5, 0.5, 0.4887], ["Ga", 0.6667, 0.8333, 0.4887], ["Ga", 0.5, 0.0, 0.4887], ["Ga", 0.6667, 0.3333, 0.4887], ["Ga", 0.8333, 0.6667, 0.4887], ["Ga", 0.8333, 0.1667, 0.4887], ["N", 0.1667, 0.6667, 0.475], ["N", 0.3333, 1.0, 0.475], ["N", 0.1667, 0.1667, 0.475], ["N", 0.3333, 0.5, 0.475], ["N", 0.5, 0.8333, 0.475], ["N", 0.5, 0.3333, 0.475], ["N", 0.6667, 0.6667, 0.475], ["N", 0.8333, 1.0, 0.475], ["N", 0.6667, 0.1667, 0.475], ["N", 0.8333, 0.5, 0.475], ["N", 0.0, 0.8333, 0.475], ["N", 1.0, 0.3333, 0.475], ["Ga", 0.1667, 0.6667, 0.4332], ["Ga", 0.3333, 1.0, 0.4332], ["Ga", 0.1667, 0.1667, 0.4332], ["Ga", 0.3333, 0.5, 0.4332], ["Ga", 0.5, 0.8333, 0.4332], ["Ga", 0.5, 0.3333, 0.4332], ["Ga", 0.6667, 0.6667, 0.4332], ["Ga", 0.8333, 1.0, 0.4332], ["Ga", 0.6667, 0.1667, 0.4332], ["Ga", 0.8333, 0.5, 0.4332], ["Ga", 0.0, 0.8333, 0.4332], ["Ga", 1.0, 0.3333, 0.4332], ["N", 0.0, 0.5, 0.4195], ["N", 0.1667, 0.8333, 0.4195], ["N", 0.0, 0.0, 0.4195], ["N", 0.1667, 0.3333, 0.4195], ["N", 0.3333, 0.6667, 0.4195], ["N", 0.3333, 0.1667, 0.4195], ["N", 0.5, 0.5, 0.4195], ["N", 0.6667, 0.8333, 0.4195], ["N", 0.5, 0.0, 0.4195], ["N", 0.6667, 0.3333, 0.4195], ["N", 0.8333, 0.6667, 0.4195], ["N", 0.8333, 0.1667, 0.4195], ["Ga", 0.0, 0.5, 0.3777], ["Ga", 0.1667, 0.8333, 0.3777], ["Ga", 0.0, 0.0, 0.3777], ["Ga", 0.1667, 0.3333, 0.3777], ["Ga", 0.3333, 0.6667, 0.3777], ["Ga", 0.3333, 0.1667, 0.3777], ["Ga", 0.5, 0.5, 0.3777], ["Ga", 0.6667, 0.8333, 0.3777], ["Ga", 0.5, 0.0, 0.3777], ["Ga", 0.6667, 0.3333, 0.3777], ["Ga", 0.8333, 0.6667, 0.3777], ["Ga", 0.8333, 0.1667, 0.3777], ["N", 0.1667, 0.6667, 0.364], ["N", 0.3333, 1.0, 0.364], ["N", 0.1667, 0.1667, 0.364], ["N", 0.3333, 0.5, 0.364], ["N", 0.5, 0.8333, 0.364], ["N", 0.5, 0.3333, 0.364], ["N", 0.6667, 0.6667, 0.364], ["N", 0.8333, 1.0, 0.364], ["N", 0.6667, 0.1667, 0.364], ["N", 0.8333, 0.5, 0.364], ["N", 0.0, 0.8333, 0.364], ["N", 1.0, 0.3333, 0.364], ["H", 0.3333, 1.0, 0.3422], ["H", 0.1667, 0.1667, 0.3422], ["H", 0.3333, 0.5, 0.3422], ["H", 0.5, 0.8333, 0.3422], ["H", 0.6667, 0.6667, 0.3422], ["H", 0.6667, 0.1667, 0.3422], ["H", 0.8333, 0.5, 0.3422], ["H", 0.0, 0.8333, 0.3422], ["H", 1.0, 0.3333, 0.3422], ["Ga", 0.0007, 0.4972, 0.0074], ["Ga", 0.1709, 0.8375, 0.9972], ["Ga", 0.9999, 0.9965, 0.0005], ["Ga", 0.1669, 0.3313, 0.0035], ["Ga", 0.3416, 0.6667, 0.9998], ["Ga", 0.3321, 0.1659, 0.9999], ["Ga", 0.5042, 0.4965, 0.0002], ["Ga", 0.6689, 0.8309, 0.9994], ["Ga", 0.5016, 0.9952, 1.0], ["Ga", 0.665, 0.326, 0.002], ["Ga", 0.8341, 0.6635, 0.9982], ["Ga", 0.831, 0.1598, 0.0009], ["N", 0.1709, 0.6673, 0.0113], ["N", 0.3364, 0.9994, 0.013], ["N", 0.1651, 0.164, 0.0147], ["N", 0.3374, 0.4996, 0.0143], ["N", 0.503, 0.8316, 0.0138], ["N", 0.4997, 0.3296, 0.0141], ["N", 0.6678, 0.6638, 0.0136], ["N", 0.8334, 0.9955, 0.0145], ["N", 0.6643, 0.1604, 0.015], ["N", 0.8328, 0.4968, 0.0138], ["N", 0.0031, 0.8283, 0.0133], ["N", 0.998, 0.3295, 0.0153], ["Ga", 0.1694, 0.6695, 0.0556], ["Ga", 0.3341, 0.0002, 0.055], ["Ga", 0.1664, 0.1653, 0.056], ["Ga", 0.3349, 0.5006, 0.0558], ["Ga", 0.5015, 0.8338, 0.0556], ["Ga", 0.4992, 0.3327, 0.0557], ["Ga", 0.6669, 0.6667, 0.0552], ["Ga", 0.8333, 0.9988, 0.0557], ["Ga", 0.666, 0.1653, 0.0561], ["Ga", 0.8315, 0.5003, 0.0563], ["Ga", 0.0005, 0.8325, 0.0549], ["Ga", 0.9992, 0.3311, 0.057], ["N", 0.0, 0.5, 0.0692], ["N", 0.1667, 0.8333, 0.0692], ["N", 0.0, 0.0, 0.0692], ["N", 0.1667, 0.3333, 0.0692], ["N", 0.3333, 0.6667, 0.0692], ["N", 0.3333, 0.1667, 0.0692], ["N", 0.5, 0.5, 0.0692], ["N", 0.6667, 0.8333, 0.0692], ["N", 0.5, 0.0, 0.0692], ["N", 0.6667, 0.3333, 0.0692], ["N", 0.8333, 0.6667, 0.0692], ["N", 0.8333, 0.1667, 0.0692], ["Ga", 0.0, 0.5, 0.111], ["Ga", 0.1667, 0.8333, 0.111], ["Ga", 0.0, 0.0, 0.111], ["Ga", 0.1667, 0.3333, 0.111], ["Ga", 0.3333, 0.6667, 0.111], ["Ga", 0.3333, 0.1667, 0.111], ["Ga", 0.5, 0.5, 0.111], ["Ga", 0.6667, 0.8333, 0.111], ["Ga", 0.5, 0.0, 0.111], ["Ga", 0.6667, 0.3333, 0.111], ["Ga", 0.8333, 0.6667, 0.111], ["Ga", 0.8333, 0.1667, 0.111], ["N", 0.1667, 0.6667, 0.1247], ["N", 0.3333, 1.0, 0.1247], ["N", 0.1667, 0.1667, 0.1247], ["N", 0.3333, 0.5, 0.1247], ["N", 0.5, 0.8333, 0.1247], ["N", 0.5, 0.3333, 0.1247], ["N", 0.6667, 0.6667, 0.1247], ["N", 0.8333, 1.0, 0.1247], ["N", 0.6667, 0.1667, 0.1247], ["N", 0.8333, 0.5, 0.1247], ["N", 0.0, 0.8333, 0.1247], ["N", 1.0, 0.3333, 0.1247], ["Ga", 0.1667, 0.6667, 0.1665], ["Ga", 0.3333, 1.0, 0.1665], ["Ga", 0.1667, 0.1667, 0.1665], ["Ga", 0.3333, 0.5, 0.1665], ["Ga", 0.5, 0.8333, 0.1665], ["Ga", 0.5, 0.3333, 0.1665], ["Ga", 0.6667, 0.6667, 0.1665], ["Ga", 0.8333, 1.0, 0.1665], ["Ga", 0.6667, 0.1667, 0.1665], ["Ga", 0.8333, 0.5, 0.1665], ["Ga", 0.0, 0.8333, 0.1665], ["Ga", 1.0, 0.3333, 0.1665], ["N", 0.0, 0.5, 0.1802], ["N", 0.1667, 0.8333, 0.1802], ["N", 0.0, 0.0, 0.1802], ["N", 0.1667, 0.3333, 0.1802], ["N", 0.3333, 0.6667, 0.1802], ["N", 0.3333, 0.1667, 0.1802], ["N", 0.5, 0.5, 0.1802], ["N", 0.6667, 0.8333, 0.1802], ["N", 0.5, 0.0, 0.1802], ["N", 0.6667, 0.3333, 0.1802], ["N", 0.8333, 0.6667, 0.1802], ["N", 0.8333, 0.1667, 0.1802], ["Ga", 0.0, 0.5, 0.2221], ["Ga", 0.1667, 0.8333, 0.2221], ["Ga", 0.0, 0.0, 0.2221], ["Ga", 0.1667, 0.3333, 0.2221], ["Ga", 0.3333, 0.6667, 0.2221], ["Ga", 0.3333, 0.1667, 0.2221], ["Ga", 0.5, 0.5, 0.2221], ["Ga", 0.6667, 0.8333, 0.2221], ["Ga", 0.5, 0.0, 0.2221], ["Ga", 0.6667, 0.3333, 0.2221], ["Ga", 0.8333, 0.6667, 0.2221], ["Ga", 0.8333, 0.1667, 0.2221], ["N", 0.1667, 0.6667, 0.2357], ["N", 0.3333, 1.0, 0.2357], ["N", 0.1667, 0.1667, 0.2357], ["N", 0.3333, 0.5, 0.2357], ["N", 0.5, 0.8333, 0.2357], ["N", 0.5, 0.3333, 0.2357], ["N", 0.6667, 0.6667, 0.2357], ["N", 0.8333, 1.0, 0.2357], ["N", 0.6667, 0.1667, 0.2357], ["N", 0.8333, 0.5, 0.2357], ["N", 0.0, 0.8333, 0.2357], ["N", 1.0, 0.3333, 0.2357], ["H", 0.3333, 1.0, 0.2575], ["H", 0.1667, 0.1667, 0.2575], ["H", 0.3333, 0.5, 0.2575], ["H", 0.5, 0.8333, 0.2575], ["H", 0.6667, 0.6667, 0.2575], ["H", 0.6667, 0.1667, 0.2575], ["H", 0.8333, 0.5, 0.2575], ["H", 0.0, 0.8333, 0.2575], ["H", 1.0, 0.3333, 0.2575], ["N", 0.7493, 0.6439, 0.7608], ["N", 0.9941, 0.9806, 0.9603], ["La", 0.9261, 0.6642, 0.7286], ["O", 0.6547, 0.3053, 0.9627], ["O", 0.6921, 0.9528, 0.9059], ["La", 0.5427, 0.212, 0.8147], ["O", 0.008, 0.3117, 0.8781], ["La", 0.5138, 0.0799, 0.7304], ["O", 0.8411, 0.543, 0.6844], ["N", 0.3244, 0.4918, 0.8557], ["N", 0.3517, 0.1706, 0.7338], ["O", 0.6654, 0.0797, 0.8169], ["O", 0.0811, 0.0506, 0.7452], ["O", 0.154, 0.3663, 0.6429], ["La", 0.4896, 0.2937, 0.6678], ["O", 0.2463, 0.0917, 0.8593], ["O", 0.6625, 0.8387, 0.639], ["O", 0.1572, 0.616, 0.7827], ["N", 0.3028, 0.1626, 0.6377], ["O", 0.4422, 0.8861, 0.6952], ["La", 0.8831, 0.0306, 0.7289], ["O", 0.1355, 0.1355, 0.9111], ["Ti", 0.5417, 0.8042, 0.9283], ["N", 0.7662, 0.9254, 0.7717], ["N", 0.3907, 0.8088, 0.9094], ["Ti", 0.0025, 0.7043, 0.6605], ["La", 0.6742, 0.4639, 0.9269], ["N", 0.7722, 0.174, 0.7475], ["La", 0.1366, 0.2366, 0.8516], ["La", 0.8358, 0.8444, 0.8129], ["N", 0.9, 0.8283, 0.9054], ["Ti", 0.3918, 0.1459, 0.8859], ["O", 0.779, 0.4758, 0.8802], ["O", 0.1682, 0.3648, 0.9648], ["N", 0.9454, 0.2239, 0.6944], ["La", 0.2562, 0.6893, 0.7319], ["O", 0.7371, 0.3763, 0.7869], ["Ti", 0.1766, 0.5508, 0.6605], ["O", 0.4854, 0.3817, 0.7957], ["O", 0.9421, 0.4699, 0.8367], ["O", 0.4839, 0.117, 0.9186], ["La", 0.1857, 0.8215, 0.8083], ["Ti", 0.7952, 0.8874, 0.8833], ["O", 0.1481, 0.1374, 0.6889], ["O", 0.5122, 0.9763, 0.959], ["Ti", 0.8412, 0.8178, 0.944], ["Ti", 0.3216, 0.8734, 0.6642], ["O", 0.3503, 0.5435, 0.7519], ["La", 0.7926, 0.2743, 0.8673], ["La", 0.2327, 0.1596, 0.7819], ["O", 0.1307, 0.3138, 0.8045], ["N", 0.9496, 0.9928, 0.8601], ["La", 0.6621, 0.002, 0.6684], ["Ti", 0.3595, 0.9309, 0.9309], ["La", 0.3337, 0.5721, 0.8057], ["Ti", 0.6757, 0.1662, 0.9439], ["O", 0.2312, 0.9647, 0.9059], ["Ti", 0.1602, 0.0349, 0.9391], ["Ti", 0.1624, 0.0277, 0.6567], ["Ti", 0.6791, 0.5074, 0.7887], ["La", 0.5879, 0.6996, 0.7408], ["La", 0.6806, 0.6721, 0.6661], ["O", 0.5422, 0.653, 0.9119], ["Ti", 0.8154, 0.3822, 0.6624], ["N", 0.002, 0.5171, 0.6436], ["O", 0.9678, 0.4739, 0.7365], ["Ti", 0.0653, 0.921, 0.8767], ["O", 0.002, 0.0395, 0.6404], ["O", 0.5194, 0.5088, 0.7037], ["O", 0.1631, 0.7012, 0.6833], ["N", 0.2653, 0.4523, 0.9115], ["O", 0.5181, 0.1307, 0.8629], ["O", 0.9954, 0.8243, 0.6887], ["La", 0.9549, 0.3872, 0.7854], ["N", 0.8184, 0.1643, 0.9618], ["O", 0.474, 0.9851, 0.64], ["O", 0.5084, 0.4885, 0.6408], ["O", 0.4532, 0.3373, 0.8909], ["O", 0.2089, 0.8736, 0.958], ["O", 0.0752, 0.9571, 0.8033], ["O", 0.6779, 0.8267, 0.9593], ["O", 0.3022, 0.0137, 0.6843], ["O", 0.484, 0.4687, 0.9604], ["O", 0.8541, 0.1886, 0.6402], ["O", 0.4892, 0.878, 0.755], ["Ti", 0.4142, 0.4902, 0.8875], ["O", 0.3201, 0.6906, 0.6408], ["La", 0.1819, 0.5927, 0.8765], ["Ti", 0.6302, 0.9545, 0.7838], ["N", 0.2994, 0.7344, 0.84], ["O", 0.366, 0.0445, 0.7929], ["O", 0.7057, 0.8491, 0.7017], ["O", 0.2968, 0.1582, 0.9614], ["N", 0.6781, 0.3442, 0.6387], ["Ti", 0.1964, 0.0236, 0.7188], ["La", 0.0049, 0.2339, 0.9275], ["La", 0.5221, 0.8852, 0.853], ["O", 0.3797, 0.6679, 0.9605], ["O", 0.7855, 0.2771, 0.9147], ["O", 0.229, 0.5172, 0.6957], ["N", 0.0369, 0.7645, 0.8566], ["N", 0.6899, 0.2465, 0.6942], ["N", 0.1602, 0.8552, 0.6401], ["La", 0.2954, 0.3723, 0.7158], ["O", 0.8625, 0.692, 0.6364], ["Ti", 0.8759, 0.588, 0.8494], ["O", 0.1757, 0.8566, 0.7378], ["Ti", 0.0152, 0.2033, 0.6597], ["Ti", 0.337, 0.4909, 0.9477], ["Ti", 0.8489, 0.2971, 0.7179], ["N", 0.7618, 0.6022, 0.8227], ["N", 0.8182, 0.6522, 0.9583], ["O", 0.6709, 0.7852, 0.8566], ["O", 0.5459, 0.7939, 0.8068]]}, "structure_after_r2scan": {"lattice_angstrom": [[9.567, 5.524, 0.0], [-9.567, 5.524, 0.0], [0.0, 0.0, 46.784]], "sites_fractional": [["Ga", 0.9951, 0.5009, 0.6013], ["Ga", 0.1625, 0.8359, 0.5993], ["Ga", 0.995, 0.0036, 0.5984], ["Ga", 0.164, 0.3368, 0.6007], ["Ga", 0.33, 0.6704, 0.5999], ["Ga", 0.33, 0.1683, 0.5985], ["Ga", 0.4987, 0.4956, 0.6015], ["Ga", 0.6627, 0.8318, 0.5997], ["Ga", 0.4923, 0.9984, 0.5998], ["Ga", 0.6638, 0.3339, 0.5996], ["Ga", 0.8329, 0.6677, 0.5969], ["Ga", 0.8312, 0.1685, 0.5998], ["N", 0.1622, 0.6673, 0.5862], ["N", 0.3299, 0.0003, 0.5852], ["N", 0.1622, 0.1716, 0.5856], ["N", 0.3323, 0.5022, 0.5879], ["N", 0.4963, 0.8334, 0.5862], ["N", 0.4981, 0.3327, 0.5852], ["N", 0.6628, 0.6652, 0.5861], ["N", 0.828, 0.0008, 0.5859], ["N", 0.6625, 0.1635, 0.5866], ["N", 0.8316, 0.4994, 0.5852], ["N", 0.998, 0.8389, 0.585], ["N", 0.9979, 0.3356, 0.5865], ["Ga", 0.1657, 0.6664, 0.5446], ["Ga", 0.3331, 1.0, 0.544], ["Ga", 0.1662, 0.1678, 0.5442], ["Ga", 0.3334, 0.5001, 0.5452], ["Ga", 0.4994, 0.8334, 0.5445], ["Ga", 0.5002, 0.3336, 0.5442], ["Ga", 0.6655, 0.6661, 0.5444], ["Ga", 0.8325, 0.0001, 0.5443], ["Ga", 0.666, 0.166, 0.5446], ["Ga", 0.8335, 0.4994, 0.5441], ["Ga", 0.0004, 0.8345, 0.5438], ["Ga", 0.0, 0.334, 0.5447], ["N", 0.0, 0.5, 0.5305], ["N", 0.1667, 0.8333, 0.5305], ["N", 0.0, 0.0, 0.5305], ["N", 0.1667, 0.3333, 0.5305], ["N", 0.3333, 0.6667, 0.5305], ["N", 0.3333, 0.1667, 0.5305], ["N", 0.5, 0.5, 0.5305], ["N", 0.6667, 0.8333, 0.5305], ["N", 0.5, 0.0, 0.5305], ["N", 0.6667, 0.3333, 0.5305], ["N", 0.8333, 0.6667, 0.5305], ["N", 0.8333, 0.1667, 0.5305], ["Ga", 0.0, 0.5, 0.4887], ["Ga", 0.1667, 0.8333, 0.4887], ["Ga", 0.0, 0.0, 0.4887], ["Ga", 0.1667, 0.3333, 0.4887], ["Ga", 0.3333, 0.6667, 0.4887], ["Ga", 0.3333, 0.1667, 0.4887], ["Ga", 0.5, 0.5, 0.4887], ["Ga", 0.6667, 0.8333, 0.4887], ["Ga", 0.5, 0.0, 0.4887], ["Ga", 0.6667, 0.3333, 0.4887], ["Ga", 0.8333, 0.6667, 0.4887], ["Ga", 0.8333, 0.1667, 0.4887], ["N", 0.1667, 0.6667, 0.475], ["N", 0.3333, 1.0, 0.475], ["N", 0.1667, 0.1667, 0.475], ["N", 0.3333, 0.5, 0.475], ["N", 0.5, 0.8333, 0.475], ["N", 0.5, 0.3333, 0.475], ["N", 0.6667, 0.6667, 0.475], ["N", 0.8333, 1.0, 0.475], ["N", 0.6667, 0.1667, 0.475], ["N", 0.8333, 0.5, 0.475], ["N", 0.0, 0.8333, 0.475], ["N", 1.0, 0.3333, 0.475], ["Ga", 0.1667, 0.6667, 0.4332], ["Ga", 0.3333, 1.0, 0.4332], ["Ga", 0.1667, 0.1667, 0.4332], ["Ga", 0.3333, 0.5, 0.4332], ["Ga", 0.5, 0.8333, 0.4332], ["Ga", 0.5, 0.3333, 0.4332], ["Ga", 0.6667, 0.6667, 0.4332], ["Ga", 0.8333, 1.0, 0.4332], ["Ga", 0.6667, 0.1667, 0.4332], ["Ga", 0.8333, 0.5, 0.4332], ["Ga", 0.0, 0.8333, 0.4332], ["Ga", 1.0, 0.3333, 0.4332], ["N", 0.0, 0.5, 0.4195], ["N", 0.1667, 0.8333, 0.4195], ["N", 0.0, 0.0, 0.4195], ["N", 0.1667, 0.3333, 0.4195], ["N", 0.3333, 0.6667, 0.4195], ["N", 0.3333, 0.1667, 0.4195], ["N", 0.5, 0.5, 0.4195], ["N", 0.6667, 0.8333, 0.4195], ["N", 0.5, 0.0, 0.4195], ["N", 0.6667, 0.3333, 0.4195], ["N", 0.8333, 0.6667, 0.4195], ["N", 0.8333, 0.1667, 0.4195], ["Ga", 0.0, 0.5, 0.3777], ["Ga", 0.1667, 0.8333, 0.3777], ["Ga", 0.0, 0.0, 0.3777], ["Ga", 0.1667, 0.3333, 0.3777], ["Ga", 0.3333, 0.6667, 0.3777], ["Ga", 0.3333, 0.1667, 0.3777], ["Ga", 0.5, 0.5, 0.3777], ["Ga", 0.6667, 0.8333, 0.3777], ["Ga", 0.5, 0.0, 0.3777], ["Ga", 0.6667, 0.3333, 0.3777], ["Ga", 0.8333, 0.6667, 0.3777], ["Ga", 0.8333, 0.1667, 0.3777], ["N", 0.1667, 0.6667, 0.364], ["N", 0.3333, 1.0, 0.364], ["N", 0.1667, 0.1667, 0.364], ["N", 0.3333, 0.5, 0.364], ["N", 0.5, 0.8333, 0.364], ["N", 0.5, 0.3333, 0.364], ["N", 0.6667, 0.6667, 0.364], ["N", 0.8333, 1.0, 0.364], ["N", 0.6667, 0.1667, 0.364], ["N", 0.8333, 0.5, 0.364], ["N", 0.0, 0.8333, 0.364], ["N", 1.0, 0.3333, 0.364], ["H", 0.3333, 1.0, 0.3422], ["H", 0.1667, 0.1667, 0.3422], ["H", 0.3333, 0.5, 0.3422], ["H", 0.5, 0.8333, 0.3422], ["H", 0.6667, 0.6667, 0.3422], ["H", 0.6667, 0.1667, 0.3422], ["H", 0.8333, 0.5, 0.3422], ["H", 0.0, 0.8333, 0.3422], ["H", 1.0, 0.3333, 0.3422], ["Ga", 0.0027, 0.4993, 0.0068], ["Ga", 0.1738, 0.8399, 0.9963], ["Ga", 0.0031, 0.9992, 0.0], ["Ga", 0.1689, 0.3336, 0.0028], ["Ga", 0.3443, 0.6691, 0.9992], ["Ga", 0.3348, 0.1678, 0.9996], ["Ga", 0.5067, 0.4985, 0.9995], ["Ga", 0.6713, 0.833, 0.999], ["Ga", 0.5039, 0.9981, 0.9997], ["Ga", 0.6675, 0.3294, 0.0018], ["Ga", 0.8375, 0.6666, 0.9979], ["Ga", 0.8334, 0.162, 0.0002], ["N", 0.1733, 0.6696, 0.0112], ["N", 0.3383, 0.0013, 0.0129], ["N", 0.1684, 0.1667, 0.0144], ["N", 0.3395, 0.5015, 0.014], ["N", 0.5057, 0.8342, 0.0136], ["N", 0.5019, 0.3318, 0.014], ["N", 0.6701, 0.666, 0.0133], ["N", 0.8359, 0.9974, 0.0142], ["N", 0.667, 0.1635, 0.0147], ["N", 0.8353, 0.4994, 0.0139], ["N", 0.0065, 0.8313, 0.0131], ["N", 0.0005, 0.3318, 0.015], ["Ga", 0.1698, 0.67, 0.0552], ["Ga", 0.3341, 0.0004, 0.0547], ["Ga", 0.1666, 0.1657, 0.0557], ["Ga", 0.3352, 0.5008, 0.0555], ["Ga", 0.5018, 0.8342, 0.0552], ["Ga", 0.4993, 0.333, 0.0555], ["Ga", 0.667, 0.6669, 0.0549], ["Ga", 0.8335, 0.999, 0.0554], ["Ga", 0.6662, 0.1655, 0.0557], ["Ga", 0.8319, 0.5006, 0.0561], ["Ga", 0.001, 0.8329, 0.0546], ["Ga", 0.9994, 0.3313, 0.0567], ["N", 0.0, 0.5, 0.0692], ["N", 0.1667, 0.8333, 0.0692], ["N", 0.0, 0.0, 0.0692], ["N", 0.1667, 0.3333, 0.0692], ["N", 0.3333, 0.6667, 0.0692], ["N", 0.3333, 0.1667, 0.0692], ["N", 0.5, 0.5, 0.0692], ["N", 0.6667, 0.8333, 0.0692], ["N", 0.5, 0.0, 0.0692], ["N", 0.6667, 0.3333, 0.0692], ["N", 0.8333, 0.6667, 0.0692], ["N", 0.8333, 0.1667, 0.0692], ["Ga", 0.0, 0.5, 0.111], ["Ga", 0.1667, 0.8333, 0.111], ["Ga", 0.0, 0.0, 0.111], ["Ga", 0.1667, 0.3333, 0.111], ["Ga", 0.3333, 0.6667, 0.111], ["Ga", 0.3333, 0.1667, 0.111], ["Ga", 0.5, 0.5, 0.111], ["Ga", 0.6667, 0.8333, 0.111], ["Ga", 0.5, 0.0, 0.111], ["Ga", 0.6667, 0.3333, 0.111], ["Ga", 0.8333, 0.6667, 0.111], ["Ga", 0.8333, 0.1667, 0.111], ["N", 0.1667, 0.6667, 0.1247], ["N", 0.3333, 1.0, 0.1247], ["N", 0.1667, 0.1667, 0.1247], ["N", 0.3333, 0.5, 0.1247], ["N", 0.5, 0.8333, 0.1247], ["N", 0.5, 0.3333, 0.1247], ["N", 0.6667, 0.6667, 0.1247], ["N", 0.8333, 1.0, 0.1247], ["N", 0.6667, 0.1667, 0.1247], ["N", 0.8333, 0.5, 0.1247], ["N", 0.0, 0.8333, 0.1247], ["N", 1.0, 0.3333, 0.1247], ["Ga", 0.1667, 0.6667, 0.1665], ["Ga", 0.3333, 1.0, 0.1665], ["Ga", 0.1667, 0.1667, 0.1665], ["Ga", 0.3333, 0.5, 0.1665], ["Ga", 0.5, 0.8333, 0.1665], ["Ga", 0.5, 0.3333, 0.1665], ["Ga", 0.6667, 0.6667, 0.1665], ["Ga", 0.8333, 1.0, 0.1665], ["Ga", 0.6667, 0.1667, 0.1665], ["Ga", 0.8333, 0.5, 0.1665], ["Ga", 0.0, 0.8333, 0.1665], ["Ga", 1.0, 0.3333, 0.1665], ["N", 0.0, 0.5, 0.1802], ["N", 0.1667, 0.8333, 0.1802], ["N", 0.0, 0.0, 0.1802], ["N", 0.1667, 0.3333, 0.1802], ["N", 0.3333, 0.6667, 0.1802], ["N", 0.3333, 0.1667, 0.1802], ["N", 0.5, 0.5, 0.1802], ["N", 0.6667, 0.8333, 0.1802], ["N", 0.5, 0.0, 0.1802], ["N", 0.6667, 0.3333, 0.1802], ["N", 0.8333, 0.6667, 0.1802], ["N", 0.8333, 0.1667, 0.1802], ["Ga", 0.0, 0.5, 0.2221], ["Ga", 0.1667, 0.8333, 0.2221], ["Ga", 0.0, 0.0, 0.2221], ["Ga", 0.1667, 0.3333, 0.2221], ["Ga", 0.3333, 0.6667, 0.2221], ["Ga", 0.3333, 0.1667, 0.2221], ["Ga", 0.5, 0.5, 0.2221], ["Ga", 0.6667, 0.8333, 0.2221], ["Ga", 0.5, 0.0, 0.2221], ["Ga", 0.6667, 0.3333, 0.2221], ["Ga", 0.8333, 0.6667, 0.2221], ["Ga", 0.8333, 0.1667, 0.2221], ["N", 0.1667, 0.6667, 0.2357], ["N", 0.3333, 1.0, 0.2357], ["N", 0.1667, 0.1667, 0.2357], ["N", 0.3333, 0.5, 0.2357], ["N", 0.5, 0.8333, 0.2357], ["N", 0.5, 0.3333, 0.2357], ["N", 0.6667, 0.6667, 0.2357], ["N", 0.8333, 1.0, 0.2357], ["N", 0.6667, 0.1667, 0.2357], ["N", 0.8333, 0.5, 0.2357], ["N", 0.0, 0.8333, 0.2357], ["N", 1.0, 0.3333, 0.2357], ["H", 0.3333, 1.0, 0.2575], ["H", 0.1667, 0.1667, 0.2575], ["H", 0.3333, 0.5, 0.2575], ["H", 0.5, 0.8333, 0.2575], ["H", 0.6667, 0.6667, 0.2575], ["H", 0.6667, 0.1667, 0.2575], ["H", 0.8333, 0.5, 0.2575], ["H", 0.0, 0.8333, 0.2575], ["H", 1.0, 0.3333, 0.2575], ["N", 0.7515, 0.6108, 0.7564], ["N", 0.0031, 0.9885, 0.96], ["La", 0.9315, 0.6342, 0.7281], ["O", 0.6637, 0.3164, 0.9626], ["O", 0.7115, 0.9608, 0.9053], ["La", 0.5601, 0.1953, 0.8117], ["O", 0.0184, 0.3147, 0.8788], ["La", 0.49, 0.0486, 0.7327], ["O", 0.835, 0.5195, 0.6841], ["N", 0.3509, 0.517, 0.8551], ["N", 0.3681, 0.1784, 0.728], ["O", 0.6876, 0.0716, 0.8139], ["O", 0.1129, 0.1093, 0.7431], ["O", 0.1432, 0.3525, 0.6425], ["La", 0.4885, 0.284, 0.6714], ["O", 0.265, 0.1011, 0.8587], ["O", 0.6592, 0.8292, 0.6388], ["O", 0.1563, 0.6191, 0.7796], ["N", 0.3058, 0.1593, 0.6377], ["O", 0.4254, 0.8665, 0.695], ["La", 0.8892, 0.9968, 0.7259], ["O", 0.148, 0.1442, 0.9107], ["Ti", 0.5587, 0.8135, 0.927], ["N", 0.7754, 0.9027, 0.7681], ["N", 0.4069, 0.8194, 0.9088], ["Ti", 0.9878, 0.687, 0.661], ["La", 0.6878, 0.4746, 0.9258], ["N", 0.7388, 0.1201, 0.7482], ["La", 0.159, 0.2511, 0.8541], ["La", 0.8512, 0.8569, 0.8136], ["N", 0.9202, 0.8388, 0.906], ["Ti", 0.4135, 0.158, 0.8848], ["O", 0.7943, 0.493, 0.8795], ["O", 0.1702, 0.3662, 0.9642], ["N", 0.9246, 0.1896, 0.6943], ["La", 0.2619, 0.6785, 0.731], ["O", 0.7606, 0.3737, 0.7896], ["Ti", 0.1649, 0.5384, 0.6603], ["O", 0.5107, 0.3775, 0.7961], ["O", 0.9735, 0.4898, 0.8386], ["O", 0.5002, 0.1238, 0.9173], ["La", 0.193, 0.8272, 0.8054], ["Ti", 0.8177, 0.8983, 0.8832], ["O", 0.134, 0.1215, 0.6868], ["O", 0.519, 0.988, 0.9593], ["Ti", 0.8512, 0.8248, 0.9437], ["Ti", 0.3097, 0.8579, 0.6637], ["O", 0.3419, 0.5246, 0.7515], ["La", 0.809, 0.2915, 0.8676], ["La", 0.2522, 0.1765, 0.7826], ["O", 0.148, 0.3197, 0.8062], ["N", 0.9714, 0.0041, 0.8599], ["La", 0.6508, 0.9848, 0.6697], ["Ti", 0.371, 0.9385, 0.9306], ["La", 0.3533, 0.5913, 0.805], ["Ti", 0.6839, 0.178, 0.9439], ["O", 0.2475, 0.977, 0.9058], ["Ti", 0.1696, 0.0414, 0.9387], ["Ti", 0.1636, 0.0209, 0.6553], ["Ti", 0.7018, 0.5041, 0.7893], ["La", 0.5846, 0.6699, 0.7409], ["La", 0.6747, 0.6597, 0.6667], ["O", 0.5666, 0.6663, 0.9106], ["Ti", 0.8094, 0.358, 0.6625], ["N", 0.9917, 0.5007, 0.6427], ["O", 0.9569, 0.4316, 0.7371], ["Ti", 0.0901, 0.9345, 0.8765], ["O", 0.9996, 0.0298, 0.6387], ["O", 0.5054, 0.4907, 0.702], ["O", 0.1495, 0.686, 0.6828], ["N", 0.281, 0.4616, 0.9108], ["O", 0.5407, 0.1464, 0.8613], ["O", 0.9637, 0.7933, 0.6894], ["La", 0.9792, 0.3897, 0.7869], ["N", 0.8246, 0.1691, 0.9611], ["O", 0.4631, 0.9694, 0.6397], ["O", 0.5102, 0.4795, 0.64], ["O", 0.468, 0.3477, 0.8898], ["O", 0.2141, 0.8757, 0.9573], ["O", 0.0943, 0.9722, 0.8012], ["O", 0.6854, 0.8318, 0.9591], ["O", 0.2886, 0.9995, 0.6832], ["O", 0.49, 0.4758, 0.9599], ["O", 0.8472, 0.1761, 0.6403], ["O", 0.4847, 0.8453, 0.7555], ["Ti", 0.433, 0.5056, 0.8872], ["O", 0.3086, 0.6787, 0.6403], ["La", 0.2032, 0.6159, 0.8744], ["Ti", 0.6527, 0.9548, 0.7783], ["N", 0.3205, 0.7529, 0.8364], ["O", 0.3821, 0.0442, 0.7864], ["O", 0.6873, 0.8261, 0.7013], ["O", 0.309, 0.1634, 0.9608], ["N", 0.6723, 0.3236, 0.6393], ["Ti", 0.2045, 0.0312, 0.7186], ["La", 0.0102, 0.2362, 0.9269], ["La", 0.5482, 0.8877, 0.8497], ["O", 0.3824, 0.6717, 0.9601], ["O", 0.7935, 0.2908, 0.915], ["O", 0.2121, 0.4995, 0.6952], ["N", 0.0644, 0.7805, 0.8565], ["N", 0.6808, 0.222, 0.6951], ["N", 0.1484, 0.8423, 0.6398], ["La", 0.2748, 0.3531, 0.7159], ["O", 0.8537, 0.6756, 0.6358], ["Ti", 0.9023, 0.6056, 0.8495], ["O", 0.1884, 0.8695, 0.7371], ["Ti", 0.0083, 0.1852, 0.66], ["Ti", 0.3403, 0.4949, 0.9478], ["Ti", 0.8285, 0.2549, 0.72], ["N", 0.8083, 0.626, 0.8192], ["N", 0.8297, 0.6596, 0.9579], ["O", 0.6979, 0.7885, 0.8567], ["O", 0.5716, 0.7881, 0.8065]]}, "definitions": "The barrier for holes is the channel's valence edge less the insulator's, and that for electrons is the insulator's conduction edge less the channel's. By our own rule, the glass's valence edge passes over one filled level for every 20 anions, which in oxides usually puts it 0.2 to 0.7 eV under the highest, and with nitrogen can put it further. Its conduction edge passes over up to as many empty levels that are spread over fewer than ten atoms.", "run_times": ["r²SCAN and HSE06 on the channel's crystal (4 atoms): 11 s on 16 vCPUs (Intel Xeon).", "melt, quench and vibrations of the glass with PET-MAD, 6 runs (101 atoms): 1,423 to 3,233 s each on 4 vCPUs (AMD EPYC).", "r²SCAN relaxation of the glass in the DFT code, 6 runs (101 atoms): 284 to 689 s each on 16 vCPUs (AMD EPYC, Intel Xeon).", "levels of the glass in the DFT code, once with HSE06 and twice with dielectric-dependent PBE0, 6 runs (101 atoms): 313 to 1,144 s each on 16 vCPUs (AMD EPYC, Intel Xeon).", "melt and quench of the insulator on the channel with PET-MAD, 10 runs (282 atoms): 1,027 to 2,028 s each on 16 vCPUs (AMD EPYC).", "r²SCAN relaxation of the stack in the DFT code, 10 runs (372 atoms): 540 to 810 s each on 16 vCPUs (AMD EPYC, Intel Xeon)."]}